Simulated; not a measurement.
{"formula": "Na2Ti3O7", "space_group": "P2_1/m", "property": "an insulator's quasiparticle gap, as photoemission measures it", "method": {"name": "G₀W₀, starting from the crystal as relaxed in r²SCAN", "program": "dft", "settings": {"start": "HSE06"}, "as_run": ["G₀W₀ from HSE06, by the DFT code, on the structure that r²SCAN relaxed in the DFT code, with the screening's full dependence on frequency and without spin–orbit coupling or phonons."], "by_quantity": ["band gap, least direct gap: G₀W₀ from HSE06"], "in_general": "One step of many-body perturbation theory corrects a starting functional's band edges for screened exchange and correlation. Excitons, phonons and spin–orbit coupling, which usually lower absorption edges, are left out. Started from r²SCAN it averaged 0.1 eV above 24 simple solids' measured gaps, and started from HSE06 0.3, scattering by 0.2. Those tests extrapolated the basis, where this calculation takes the DFT code's correction for it, and their errors needn't hold where compact d or f levels form a band edge. The DFT code calculates the quasiparticle levels. Our own scripts extrapolate them in k-points, apply the DFT code's correction for the incomplete basis, interpolate the corrections onto the crystal's denser bands, and for heavy atoms may estimate spin–orbit coupling from its effect in r²SCAN."}, "notes": ["G₀W₀ from HSE06, by the DFT code, on the structure that r²SCAN relaxed in the DFT code, with the screening's full dependence on frequency and without spin–orbit coupling or phonons."], "caution": "Some of these results are doubtful; see the notes after them.", "values": {"band_gap_by_G₀W₀_from_HSE06_in_eV": 5.58, "least_direct_gap_by_G₀W₀_from_HSE06_in_eV": 5.6, "excess_of_the_least_direct_gap_over_the_band_gap_by_G₀W₀_from_HSE06_in_eV": 0.02}, "structure": {"cell": {"a": 8.551, "b": 3.784, "c": 9.137, "beta": 101.72}, "sites": [["Na", "2e", -0.0015, 0.25, 0.1585], ["Na", "2e", 0.1811, 0.25, 0.5854], ["Ti", "2e", 0.5313, 0.25, 0.2802], ["Ti", "2e", 0.6473, 0.25, 0.985], ["Ti", "2e", 0.7496, 0.25, 0.6763], ["O", "2e", 0.3034, 0.25, 0.3171], ["O", "2e", 0.415, 0.25, 0.0436], ["O", "2e", 0.5153, 0.25, 0.7535], ["O", "2e", 0.6497, 0.25, 0.4626], ["O", "2e", 0.7189, 0.25, 0.1876], ["O", "2e", 0.8255, 0.25, 0.9087], ["O", "2e", 0.9445, 0.25, 0.6532]], "relaxed_in": "r²SCAN", "starting_structure": "a measured one from the Crystallography Open Database"}, "notes_on_the_results": {"notes": ["Band gap by G₀W₀: 5.58 eV, indirect, from Γ to the zone-boundary point k = (0, 0, 0.5). The least direct gap is 5.60 eV, at Γ. Other k-points, in another valley or along a flat band, lie so near an edge in energy that whether the gap is direct is too close to tell. Taken at face value, the valence band is about as high at a point near k = (0.4, 0.42, −0.23) as at Γ, and the conduction band is 0.01 eV higher at the zone-boundary point k = (0.5, 0, −0.5) than at the zone-boundary point k = (0, 0, 0.5). Here k is in the reciprocal axes of the conventional cell.", "In HSE06, G₀W₀'s two edge states lie 4.82 eV apart. With bare exact exchange in place of HSE06's exchange and correlation they would lie 15.8 eV apart, so screening takes back 10.2 eV. The quasiparticles' weights Z are 0.77 at the top and 0.77 at the bottom.", "Convergence: 48 k-points, with the screening and the empty bands cut off at 100 eV, give an unconverged 5.61 eV between the final edge states. Extrapolating the mesh, from 18 and 48 points, changes that by 0.00 eV. The DFT code's own correction for the incomplete basis, taken from two further runs on that finer mesh, one without it and one with it and with the program's own choice of bands and screening cutoff, changes those states' separation by −0.03 eV. The numerical error is about ±0.25 eV, mostly from the basis. That error's share from the basis isn't measured for this crystal, but is taken as 40% of the correction, and at least 0.25 eV.", "The compact d levels of Ti converge very slowly with the basis in GW, so where they form a band edge, the gap rests on the DFT code's correction for that basis, and may be off by a few tenths of an eV. But its accuracy isn't established for Ti, where the error may be larger."], "on_the_method": {"caveats": ["The compact d levels of Ti converge very slowly with the basis in GW, so where they form a band edge, the gap rests on the DFT code's correction for that basis, and may be off by a few tenths of an eV. But its accuracy isn't established for Ti, where the error may be larger.", "The numerical error is about ±0.25 eV, mostly from the basis. That error's share from the basis isn't measured for this crystal, but is taken as 40% of the correction, and at least 0.25 eV."], "uncertainty_of_the_calculation": {"band gap": "0.25 eV"}}}, "run_times": {"this_calculation": ["G₀W₀@HSE06 quasiparticle energies with their ground state, 2 runs (24 atoms, 753 bands, 100 eV screening cutoff): 14 min (18 k-points) and 14 min (12 k-points) on 16 vCPUs.", "G₀W₀@HSE06 quasiparticle energies with their ground state (24 atoms, 48 k-points, 753 bands, 100 eV screening cutoff): 41 min on 60 vCPUs (AMD EPYC).", "r²SCAN single point with band energies, 2 runs (24 atoms, 36 k-points): 9 s (bands at 9 k-points) and 19 s (bands at 14 k-points) on 4 vCPUs.", "G₀W₀@HSE06 quasiparticle energies without the basis correction, with their ground state (24 atoms, 48 k-points, 753 bands, 100 eV screening cutoff): 13 min on 60 vCPUs (Intel Xeon).", "G₀W₀@HSE06 quasiparticle energies with the basis correction, with their ground state (24 atoms, 48 k-points, 533 bands, 100 eV screening cutoff): 3.7 min on 60 vCPUs (Intel Xeon).", "Together these used 65 vCPU-hours."]}}